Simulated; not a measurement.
{"material": "amorphous La₇₅Hf₂₅ oxide", "nominal_atomic_percent": {"Hf": 9.52, "La": 28.57, "O": 61.9}, "how_its_cells_were_made": "The learned potential PET-MAD-S 1.6 cooled 6 melts of about 98 atoms (starting temperature 4300 to 4500 K) at 94 to 290 K/ps, with its pressure corrected to DFT's, to 45% of their starting temperature, and then to 300 K in a few ps. VASP, in r²SCAN+rVV10 without spin, then relaxed each glass's atoms and volume at 0 K. Springs kept the hot anions from pairing. So fast a quench leaves more disorder than a real glass has, and the composition may really crystallise or unmix.", "cell": "Number 2 of 6. One cell's values scatter about the glass's.", "atoms_in_the_cell": {"Hf": 10, "La": 28, "O": 62}, "structure": {"method": "A learned potential's quench, last relaxed in r²SCAN+rVV10 by our DFT code.", "cubic_cell_side_angstrom": 11.688, "positions_angstrom": {"Hf": [[1.52, 2.49, 2.31], [4.05, 5.94, 2.09], [5.74, 4.98, 4.77], [10.62, 0.34, 0.94], [7.67, 1.63, 0.05], [2.68, 4.49, 4.76], [4.94, 6.22, 7.7], [9.59, 6.72, 11.09], [4.36, 3.11, 7.76], [9.67, 11.66, 4.57]], "La": [[5.59, 10.27, 2.47], [0.61, 5.64, 1.78], [6.55, 11.46, 7.83], [5.11, 2.51, 2.11], [1.89, 10.64, 2.16], [9.23, 3.72, 2.75], [4.09, 7.95, 11.21], [7.53, 8.82, 5.61], [10.18, 8.92, 2.57], [11.19, 6.36, 5.1], [3.74, 9.44, 8.06], [4.25, 0.3, 10.93], [0.87, 9.76, 10.4], [9.93, 8.33, 8.19], [2.96, 4.11, 10.97], [6.74, 4.66, 10.51], [3.04, 8.17, 4.53], [7.38, 9.99, 10.86], [9.73, 0.38, 9.08], [8.31, 5.14, 7.07], [10.88, 3.32, 10.67], [1.49, 1.44, 8.71], [0.42, 9.93, 6.09], [3.62, 0.69, 5.19], [11.53, 2.73, 5.71], [7.02, 1.88, 4.86], [1.57, 6.14, 8.24], [7.11, 7.08, 1.73]], "O": [[0.24, 7.66, 6.94], [3.02, 4.15, 2.44], [8.05, 11.57, 5.77], [11.64, 3.74, 3.14], [8.47, 3.01, 10.44], [11.54, 10.11, 0.92], [11.4, 0.34, 5.46], [2.58, 6.25, 0.62], [10.93, 5.4, 11.62], [0.42, 0.84, 2.28], [5.45, 1.66, 6.83], [11.29, 10.41, 8.4], [7.43, 2.37, 2.11], [3.7, 2.28, 9.52], [10.16, 4.52, 5.94], [3.08, 1.33, 1.52], [1.1, 3.44, 0.58], [5.38, 7.41, 9.17], [5.59, 9.79, 6.51], [6.13, 4.39, 8.11], [9.43, 2.0, 4.4], [7.56, 4.17, 4.92], [2.32, 8.1, 9.54], [8.35, 10.0, 8.54], [5.28, 10.36, 9.63], [9.08, 7.15, 6.34], [11.0, 7.89, 10.15], [4.91, 3.2, 4.41], [5.52, 0.64, 3.68], [5.84, 2.73, 11.53], [1.64, 6.14, 3.87], [10.24, 6.55, 2.85], [8.89, 8.27, 0.49], [7.23, 0.7, 9.81], [3.05, 10.06, 0.27], [1.19, 3.99, 9.51], [5.17, 5.82, 0.35], [3.57, 10.38, 3.69], [3.69, 5.05, 8.91], [6.05, 8.78, 0.56], [4.13, 4.62, 6.32], [2.08, 2.5, 4.33], [11.52, 0.75, 10.75], [6.22, 0.05, 0.66], [6.32, 6.47, 6.15], [0.88, 9.02, 3.77], [8.2, 5.55, 0.4], [4.05, 6.02, 4.22], [7.34, 8.83, 3.36], [9.81, 2.22, 0.95], [9.57, 11.25, 2.61], [5.97, 5.23, 2.78], [3.39, 7.29, 6.93], [9.9, 9.62, 4.94], [2.59, 10.56, 6.31], [4.2, 7.9, 2.38], [2.51, 11.21, 9.38], [8.78, 6.27, 9.32], [8.98, 11.62, 11.49], [2.73, 2.22, 6.94], [1.26, 4.78, 6.12], [10.94, 2.07, 8.09]]}}, "density": {"method": "The volume that VASP's r²SCAN+rVV10 gave after the learned potential's quench.", "known_error": "It was 4% from the measured density (root mean square) in 45 oxide glasses and dense films.", "g_per_cm3": 6.93}, "thermal_conductivity": {"method": "Calculated by the harmonic theory of Allen and Feldman, in r²SCAN+rVV10 without spin, by our plane-wave PAW DFT code. That relaxed the cell's atoms again at its volume, to 0.003 eV/Å, and found its force constants by perturbation theory, at 500 eV and Γ. They were interpolated to 4×4×4 wavevectors, with the long-ranged forces of the Born charges. A mode's diffusivity sums its couplings to the others by the heat flux, and we gave that sum's delta function a Gaussian's standard deviation of 0.86 meV, which is four spacings of the lower half of the modes. The modes have Bose–Einstein statistics, and the structure is frozen at every temperature. Anharmonicity, the long free paths of sound waves, any electrons' heat and a film's interfaces are left out.", "known_error": "It usually reads low, and it failed its check on films. For about 55 bulk oxide glasses at room temperature, it gave a median 0.8 of the measured value, and 0.65 to 1.1 for eight in ten. About a quarter of those were measured as diffusivities, which we multiplied by our own heat capacities. For 19 oxide and nitride films the median was 0.8 too, but that range was 0.5 to 1.6, and it predicted the changes between one laboratory's films no better than assuming none. In–Zn and In–Ga–Zn oxides read 0.45 to 0.75, and no oxide of Hf or Zr could be checked. Other temperatures are nearly unchecked, and the cold values can be much lower still, as Si₃N₄'s was at 100 K.", "at_300_k_w_per_m_k": 0.729, "along_x_y_and_z_at_300_k_w_per_m_k": [0.732, 0.73, 0.726], "by_temperature_w_per_m_k": {"100 K": 0.422, "150 K": 0.551, "200 K": 0.636, "250 K": 0.692, "300 K": 0.729, "400 K": 0.773, "500 K": 0.796, "600 K": 0.809}}, "dielectric_response": {"method": "Perturbation theory in r²SCAN+rVV10 by our DFT code, on a shifted 2×2×2 mesh, with the ions' part from the harmonic modes at Γ. One soft mode can dominate that part in a cell.", "known_error": "These weren't themselves checked against measurements. In 356 oxide cells both constants were a median 2% above those of a method in VASP, whose static constant erred by about 25% against measured oxides. That one was 1.6 to 1.8 times too high for five of nine films with much La or Zr, and only 0.4 to 0.6 of the four highest measured constants, those of Nb₂O₅, SrTa₂O₆, LaLuO₃ and a bismuth borate.", "electronic_dielectric_constant": 4.24, "static_dielectric_constant": 23.9, "mean_born_charges_e": {"Hf": 4.65, "La": 4.09, "O": -2.59}}, "notes_on_the_results": {"remarks": ["1 of the 6 melts showed Bragg peaks at first, and ended amorphous only when cooled again, faster."]}, "run_times": ["r²SCAN+rVV10 relaxation, perturbation theory with a field and Allen–Feldman sums in our DFT code (100 atoms): 828 s on 16 vCPUs (AMD EPYC)."]}